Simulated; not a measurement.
{"formula": "Ca4Si3O9(OH)2", "space_group": "Ama2", "property": "band gap", "method": {"name": "HSE06, without phonons or spin–orbit coupling, but for the values that name the coupling", "program": "dft"}, "values": {"band_gap_eV": 6.6, "gap_type": "direct", "valence_top_at": "Γ", "conduction_bottom_at": "Γ", "least_direct_gap_eV": 6.6, "band_gap_with_spin_orbit_eV": 6.6}, "structure": {"cell": {"a": 20.533, "b": 10.349, "c": 9.094}, "sites": [["Ca", "4a", 0, 0, 0], ["Ca", "4a", 0, 0, 0.4074], ["Ca", "4b", 0.25, 0.1166, 0.5203], ["Ca", "4b", 0.25, 0.3346, 0.2336], ["Ca", "8c", 0.1371, 0.0938, 0.2232], ["Ca", "8c", 0.1466, 0.0984, 0.8458], ["H", "4b", 0.25, 0.0085, 0.9991], ["H", "4b", 0.25, 0.4539, 0.7548], ["H", "8c", 0.1511, 0.3378, 0.7664], ["Si", "8c", 0.0037, 0.2136, 0.6908], ["Si", "8c", 0.1261, 0.3013, 0.5328], ["Si", "8c", 0.1269, 0.3831, 0.0431], ["O", "4b", 0.25, 0.0138, 0.8933], ["O", "4b", 0.25, 0.0462, 0.2703], ["O", "8c", 0.0252, 0.142, 0.2128], ["O", "8c", 0.0367, 0.1472, 0.8301], ["O", "8c", 0.0534, 0.3822, 0.121], ["O", "8c", 0.0585, 0.2168, 0.5532], ["O", "8c", 0.1101, 0.453, 0.5224], ["O", "8c", 0.1114, 0.4309, 0.8772], ["O", "8c", 0.1622, 0.2436, 0.0501], ["O", "8c", 0.1698, 0.2428, 0.4025], ["O", "8c", 0.1698, 0.2793, 0.6873], ["O", "8c", 0.1736, 0.4836, 0.1316]], "relaxed_in": "r²SCAN", "starting_structure": "a measured one from the Crystallography Open Database"}, "ground_state": {"method": "r²SCAN", "program": "dft", "energy_above_hull_meV_per_atom": 1, "band_gap_eV": 5.52, "magnetic_order": "none"}, "notes_on_the_results": {"notes": ["Spin–orbit coupling doesn't change the gap in r²SCAN on this structure, and so is taken not to change HSE06's."], "on_the_method": {"known_error": "In our tests on 19 crystals other than halides to which it gave over 6 eV, HSE06 missed the measured gap, mostly an edge of absorption, by 0.65 eV on average, and was usually too narrow."}}, "run_times": {"this_property": ["HSE06 single point with band energies (80 atoms, 9 k-points, bands at 5 k-points): 80 s on 32 vCPUs (Intel Xeon).", "r²SCAN+SOC single point with band energies (80 atoms, 16 k-points, with a search for the band edges over many further k-points): 15 min on 16 vCPUs (Intel Xeon).", "Together these used 4.8 vCPU-hours.", "Of these, the runs added for a study of the band edges with spin–orbit coupling (methods run: r²SCAN+SOC) used 4.1 vCPU-hours.", "A calculation may also rest on runs that weren't added for it."]}}